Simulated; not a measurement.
{"formula": "Mg3Sb2", "space_group": "P-3m1", "property": "relaxed structure and ground state", "method": {"name": "AM05", "program": "VASP 6.6.1", "in_general": "The crystal is relaxed with density functional theory in VASP, a plane-wave PAW code, using AM05, a GGA functional, with spin. DFT starts from a learned potential's guess (PET-MAD or PET-OMat) where that lies near the starting structure, and from the starting structure too where the guess goes far. A few collinear magnetic orders are tried wherever a moment survives, and the relaxation keeps the starting symmetry unless such an order lowers it. All this is at 0 K, for perfectly ordered crystals, without zero-point energy, spin–orbit coupling, a Hubbard U or long-range dispersion forces. VASP gives the energies, forces and stresses, and our own optimiser moves the atoms and the cell, with the stress corrected for the finite cutoff."}, "structure": {"cell": {"a": 4.556, "c": 7.186}, "sites": [["Mg", "1a", 0, 0, 0], ["Mg", "2d", "1/3", "2/3", 0.3678], ["Sb", "2d", "1/3", "2/3", 0.776]], "relaxed_in": "AM05", "starting_structure": "a measured one from the Crystallography Open Database", "before_relaxation": {"space_group": "P-3m1", "cell": {"a": 4.573, "c": 7.229}, "sites": [["Mg", "1a", 0, 0, 0], ["Mg", "2d", "1/3", "2/3", 0.37], ["Sb", "2d", "1/3", "2/3", 0.765]]}}, "values": {"volume_Å3_per_atom": 25.83, "density_g_per_cm3": 4.07, "formation_energy_eV_per_atom": -0.341, "band_gap_eV": 0.11, "least_direct_gap_eV": 1.09, "magnetic_order": "none"}, "measured": ["Measured at an unlisted temperature: a = 4.573 Å and c = 7.229 Å (Zeitschrift für Physikalische Chemie, Abteilung B: Chemie der Elementarprozesse, Aufbau der Materie 21, 138, 1933; COD 1539534). Cells that old were often given in kX units, and so may be 0.2% too short. The relaxed volume is 1.3% smaller. In the measured cell, the relaxed fractional coordinates put every atom within 0.08 Å of its measured place."], "notes_on_the_results": {"notes": ["Relaxed Mg₃Sb₂: space group P-3m1, 5 atoms in the primitive cell, 25.83 Å³ per atom, 4.07 g/cm³", "Neighbours: Mg1 has 6 Sb at 3.08 Å [octahedron, angles 85 to 95°]. Mg2 has 4 Sb (3 at 2.83 and 1 at 2.93 Å) and 3 Mg at 3.24 Å. Sb has 7 Mg (3 at 2.83, 1 at 2.93 and 3 at 3.08 Å).", "Formation energy: −0.341 eV per atom, from hcp Mg (space group P6_3/mmc) and rhombohedral Sb (space group R-3m).", "Magnetism: no moments survive from a start with parallel spins.", "Band gap (AM05): 0.11 eV, indirect, from Γ to a point near k = (0.43, 0, 0.35). The least direct gap is 1.09 eV, at Γ. Here k is in the reciprocal axes of the conventional cell."]}, "run_times": {"this_calculation": ["VASP, AM05 single point, 2 runs (5 atoms): 21 s (48 k-points, spin-polarised, light settings) and 32 s (240 k-points) on 16 vCPUs.", "The learned potential PET-OMat, finite-difference Hessian to precondition DFT's relaxation, 2 runs (5 atoms): 12 to 13 s each on 4 vCPUs (Intel Xeon).", "VASP, AM05 relaxation, 2 runs (5 atoms, 3 steps): 78 s (240 k-points) and 88 s (100 k-points) on 16 vCPUs (AMD EPYC).", "VASP, AM05 single point with band energies (5 atoms, 240 k-points, bands at 166 k-points): 78 s on 16 vCPUs (Intel Xeon).", "Together these used 81 vCPU-minutes."]}}